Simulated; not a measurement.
{"formula": "SrPd3S4", "space_group": "Pm-3n", "property": "Bader charges", "method": {"name": "r²SCAN, with Bader's analysis of the density", "program": "our DFT code", "known_error": "In our tests on over 100 crystals, our DFT code's and VASP's mean charges of an element differed by 0.01 e in the median, and by about 0.3 e at most, in perchlorates, where our DFT code's match a calculation with all the electrons."}, "notes": ["A Bader charge is not an oxidation state: in a salt it's usually smaller, and in an alloy it also counts how the atoms share the space.", "Our own script averages the atoms' charges, and gives any maximum of the density on a bond between two like atoms of a non-metal or metalloid to those atoms.", "Electrons between the atoms, as in an electride, count as an atom's unless the density has a maximum there."], "caution": "The crystal's structure or ground state is in some doubt; see the notes after the results.", "values": {"mean_charges_e": {"Sr": 1.5, "Pd": 0.37, "S": -0.65}, "mean_basin_volumes_Å3": {"Sr": 16.0, "Pd": 18.6, "S": 20.4}}, "structure": {"cell": {"a": 6.744}, "sites": [["Sr", "2a", 0, 0, 0], ["Pd", "6c", 0.25, 0, 0.5], ["S", "8e", 0.25, 0.25, 0.25]], "relaxed_in": "r²SCAN", "starting_structure": "a calculated one from the Open Quantum Materials Database"}, "ground_state": {"method": "r²SCAN", "program": "our DFT code", "energy_above_hull_meV_per_atom": 44, "magnetic_order": "none"}, "notes_on_the_results": {"notes": ["The remaining notes are on the crystal's structure and ground state.", "The ground state's bands, in r²SCAN, touch or overlap only slightly, and that functional can close a real gap."]}, "run_times": {"this_property": ["Our DFT code, r²SCAN single point with Bader charges (16 atoms, 500 k-points): 24 s on 4 vCPUs (AMD EPYC)."]}}